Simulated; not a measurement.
{"series": "Ions by the loss of OMe from SiF(OMe)ₙ, in the gas", "what_changes": "the number of OMe ligands, n", "about": "These values are gathered from the members' own records, and the series may have further members that aren't given here. A pair of members is compared in the methods that have both. The methods disagree on it if two put it in opposite orders, each by more than any stated margin, and it's otherwise too close to tell if one is within that margin. Signs are counted likewise. A percentage is null where the mean size is within the margin. Agreement between methods doesn't show that they're right.", "quantities": [{"quantity": "the threshold at 0 K of dissociative attachment, with the electron on what is lost, in eV", "methods_and_checks": ["A threshold is the least energy that an electron has to bring for the parts at rest, with no barrier or resonance calculated, and a negative one means that the step gives out energy. Single points in PySCF, in a triple-zeta basis with diffuse functions (quadruple zeta for CCSD(T)), on ωB97X-D3(BJ) structures, with a shared spin–orbit shift and, unless the value is vertical, zero-point energy. A member may never have been made. Each ion has the lowest form that any start reached. Other isomers weren't searched for, and may lie lower. Thresholds of attachment aren't checked against measurements."], "members": [{"member": "e⁻ + SiF(OMe) → SiF + OCH3⁻", "ωB97M-V": 3.53, "PBE0-D3(BJ)": 3.36, "r²SCAN-D4": 3.35, "B2GP-PLYP-D3(BJ)": 3.47, "CCSD(T)": 3.48}, {"member": "e⁻ + SiF(OMe)2 → SiF(OMe) + OCH3⁻", "ωB97M-V": 1.11, "PBE0-D3(BJ)": 1.39, "r²SCAN-D4": 1.5, "B2GP-PLYP-D3(BJ)": 1.35, "CCSD(T)": 1.28}, {"member": "e⁻ + SiF(OMe)3 → SiF(OMe)2 + OCH3⁻", "ωB97M-V": 3.89, "PBE0-D3(BJ)": 3.65, "r²SCAN-D4": 3.59, "B2GP-PLYP-D3(BJ)": 3.81, "CCSD(T)": 3.89}], "agreement": {"margin": 0.05, "all methods": {"on_each_member's_sign": {"agree": 3, "disagree": 0}, "on_each_pair's_order": {"agree": 3, "disagree": 0}}, "PBE0-D3(BJ) against ωB97M-V": {"on_each_member's_sign": {"agree": 3, "disagree": 0}, "on_each_pair's_order": {"agree": 3, "disagree": 0}, "mean_difference": -0.0433, "mean_absolute_difference_as_percent_of_the_mean_size": 8.1, "mean_absolute_difference_in_changes_between_members_as_percent_of_their_mean_size": 18.7}, "r²SCAN-D4 against ωB97M-V": {"on_each_member's_sign": {"agree": 3, "disagree": 0}, "on_each_pair's_order": {"agree": 3, "disagree": 0}, "mean_difference": -0.03, "mean_absolute_difference_as_percent_of_the_mean_size": 10.2, "mean_absolute_difference_in_changes_between_members_as_percent_of_their_mean_size": 24.8}, "B2GP-PLYP-D3(BJ) against ωB97M-V": {"on_each_member's_sign": {"agree": 3, "disagree": 0}, "on_each_pair's_order": {"agree": 3, "disagree": 0}, "mean_difference": 0.0333, "mean_absolute_difference_as_percent_of_the_mean_size": 4.5, "mean_absolute_difference_in_changes_between_members_as_percent_of_their_mean_size": 11.5}, "CCSD(T) against ωB97M-V": {"on_each_member's_sign": {"agree": 3, "disagree": 0}, "on_each_pair's_order": {"agree": 3, "disagree": 0}, "mean_difference": 0.04, "mean_absolute_difference_as_percent_of_the_mean_size": 2.6, "mean_absolute_difference_in_changes_between_members_as_percent_of_their_mean_size": 7.9}}}, {"quantity": "the threshold at 0 K of dissociative ionisation, in eV", "methods_and_checks": ["A threshold is the least energy that an electron has to bring for the parts at rest, with no barrier or resonance calculated, and a negative one means that the step gives out energy. Single points in PySCF, in a triple-zeta basis with diffuse functions (quadruple zeta for CCSD(T)), on ωB97X-D3(BJ) structures, with a shared spin–orbit shift and, unless the value is vertical, zero-point energy. A member may never have been made. Each ion has the lowest form that any start reached. Other isomers weren't searched for, and may lie lower. The check that follows covers only the members that are marked as within it. On 16 measured thresholds of dissociative ionisation (of halomethanes, three hydrides and three carbonyls), ωB97M-V is off by a mean of 0.25 eV (2.1%), which passes the limit of 3% that was set beforehand, as do its trends."], "members": [{"member": "e⁻ + SiF(OMe) → SiF⁺ + OCH3 + 2 e⁻", "ωB97M-V": 12.16, "PBE0-D3(BJ)": 12.25, "r²SCAN-D4": 12.3, "B2GP-PLYP-D3(BJ)": 12.3, "CCSD(T)": 12.38}, {"member": "e⁻ + SiF(OMe)2 → SiF(OMe)⁺ + OCH3 + 2 e⁻", "ωB97M-V": 12.13, "PBE0-D3(BJ)": 12.14, "r²SCAN-D4": 12.11, "B2GP-PLYP-D3(BJ)": 12.24, "CCSD(T)": 12.37}, {"member": "e⁻ + SiF(OMe)3 → SiF(OMe)2⁺ + OCH3 + 2 e⁻", "ωB97M-V": 12.12, "PBE0-D3(BJ)": 12.01, "r²SCAN-D4": 11.99, "B2GP-PLYP-D3(BJ)": 12.12, "CCSD(T)": 12.27}], "agreement": {"margin": 0.05, "all methods": {"on_each_member's_sign": {"agree": 3, "disagree": 0}, "on_each_pair's_order": {"agree": 0, "disagree": 0, "too_close_to_tell": 3}}, "PBE0-D3(BJ) against ωB97M-V": {"on_each_member's_sign": {"agree": 3, "disagree": 0}, "on_each_pair's_order": {"agree": 0, "disagree": 0, "too_close_to_tell": 3}, "mean_difference": -0.00333, "mean_absolute_difference_as_percent_of_the_mean_size": 0.6, "mean_absolute_difference_in_changes_between_members_as_percent_of_their_mean_size": null}, "r²SCAN-D4 against ωB97M-V": {"on_each_member's_sign": {"agree": 3, "disagree": 0}, "on_each_pair's_order": {"agree": 0, "disagree": 0, "too_close_to_tell": 3}, "mean_difference": -0.00333, "mean_absolute_difference_as_percent_of_the_mean_size": 0.8, "mean_absolute_difference_in_changes_between_members_as_percent_of_their_mean_size": null}, "B2GP-PLYP-D3(BJ) against ωB97M-V": {"on_each_member's_sign": {"agree": 3, "disagree": 0}, "on_each_pair's_order": {"agree": 0, "disagree": 0, "too_close_to_tell": 3}, "mean_difference": 0.0833, "mean_absolute_difference_as_percent_of_the_mean_size": 0.7, "mean_absolute_difference_in_changes_between_members_as_percent_of_their_mean_size": null}, "CCSD(T) against ωB97M-V": {"on_each_member's_sign": {"agree": 3, "disagree": 0}, "on_each_pair's_order": {"agree": 0, "disagree": 0, "too_close_to_tell": 3}, "mean_difference": 0.203, "mean_absolute_difference_as_percent_of_the_mean_size": 1.7, "mean_absolute_difference_in_changes_between_members_as_percent_of_their_mean_size": null}}}, {"quantity": "the threshold at 0 K of dissociative attachment, with the electron on what remains, in eV", "methods_and_checks": ["A threshold is the least energy that an electron has to bring for the parts at rest, with no barrier or resonance calculated, and a negative one means that the step gives out energy. Single points in PySCF, in a triple-zeta basis with diffuse functions (quadruple zeta for CCSD(T)), on ωB97X-D3(BJ) structures, with a shared spin–orbit shift and, unless the value is vertical, zero-point energy. A member may never have been made. Each ion has the lowest form that any start reached. Other isomers weren't searched for, and may lie lower. Thresholds of attachment aren't checked against measurements."], "members": [{"member": "e⁻ + SiF(OMe) → SiF⁻ + OCH3", "ωB97M-V": 4.25, "PBE0-D3(BJ)": 3.78, "r²SCAN-D4": 3.71, "B2GP-PLYP-D3(BJ)": 4.2, "CCSD(T)": 4.19}, {"member": "e⁻ + SiF(OMe)2 → SiF(OMe)⁻ + OCH3", "ωB97M-V": 2.7, "PBE0-D3(BJ)": 2.64, "r²SCAN-D4": 2.72, "B2GP-PLYP-D3(BJ)": 2.92, "CCSD(T)": 2.88}, {"member": "e⁻ + SiF(OMe)3 → SiF(OMe)2⁻ + OCH3", "ωB97M-V": 3.52, "PBE0-D3(BJ)": 3.45, "r²SCAN-D4": 3.49, "B2GP-PLYP-D3(BJ)": 3.73, "CCSD(T)": 3.73}], "agreement": {"margin": 0.05, "all methods": {"on_each_member's_sign": {"agree": 3, "disagree": 0}, "on_each_pair's_order": {"agree": 3, "disagree": 0}}, "PBE0-D3(BJ) against ωB97M-V": {"on_each_member's_sign": {"agree": 3, "disagree": 0}, "on_each_pair's_order": {"agree": 3, "disagree": 0}, "mean_difference": -0.2, "mean_absolute_difference_as_percent_of_the_mean_size": 5.7, "mean_absolute_difference_in_changes_between_members_as_percent_of_their_mean_size": 26.5}, "r²SCAN-D4 against ωB97M-V": {"on_each_member's_sign": {"agree": 3, "disagree": 0}, "on_each_pair's_order": {"agree": 3, "disagree": 0}, "mean_difference": -0.183, "mean_absolute_difference_as_percent_of_the_mean_size": 5.6, "mean_absolute_difference_in_changes_between_members_as_percent_of_their_mean_size": 36.1}, "B2GP-PLYP-D3(BJ) against ωB97M-V": {"on_each_member's_sign": {"agree": 3, "disagree": 0}, "on_each_pair's_order": {"agree": 3, "disagree": 0}, "mean_difference": 0.127, "mean_absolute_difference_as_percent_of_the_mean_size": 4.6, "mean_absolute_difference_in_changes_between_members_as_percent_of_their_mean_size": 17.4}, "CCSD(T) against ωB97M-V": {"on_each_member's_sign": {"agree": 3, "disagree": 0}, "on_each_pair's_order": {"agree": 3, "disagree": 0}, "mean_difference": 0.11, "mean_absolute_difference_as_percent_of_the_mean_size": 4.3, "mean_absolute_difference_in_changes_between_members_as_percent_of_their_mean_size": 17.4}}}]}